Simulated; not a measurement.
{"formula": "Ba2Ag(BO3)2", "space_group": "C2/m", "property": "relaxed structure and formation energy", "method": {"name": "r²SCAN", "program": "dft", "known_error": "On oxides and halides in our tests, it missed measured formation enthalpies by 0.07 eV per atom and volumes by 1% on average. Its competing phases and elements may have used any of our builds. Put on one zero, their energies agreed within 0.13 meV per atom in nine of ten, but about one magnetic run in fifty ended in another state."}, "notes": ["A learned potential took the relaxation's first steps, and DFT finished it. No distortion of lower symmetry was looked for, except any that an order of spins or orbitals brings, so the crystal may be unstable against one.", "The hull is built from a list of measured and predicted phases of these elements, in the same method. Most of those were relaxed by a learned potential and then loosely by DFT, which in a few left the potential's cell as it was.", "In our tests the cohesive energies of 22 transition metals missed by 0.4 eV per atom on average, and a compound carries its elements' errors in proportion.", "A label such as O1 counts that element's sites, in the structure's order.", "Our list of phases has no other structure of this formula, so none was compared.", "Its gap is called direct or indirect in the zone of the magnetic cell, which is twice as large as the crystal's primitive cell and folds its bands.", "r²SCAN can choose the wrong magnetic order, or give one to a crystal that really has none."], "caution": "Some of these results are doubtful; see the notes after them.", "structure": {"cell": {"a": 10.589, "b": 5.175, "c": 6.362, "beta": 115.41}, "sites": [["Ag", "2a", 0, 0, 0], ["Ba", "4i", 0.1963, 0, 0.7003], ["B", "4i", 0.4809, 0, 0.2366], ["O", "4i", 0.3404, 0, 0.1605], ["O", "8j", 0.0594, 0.2729, 0.2813]], "relaxed_in": "r²SCAN", "before_relaxation": {"source": "a calculated one from the Alexandria database", "space_group": "C2/m", "cell": {"a": 10.934, "b": 5.21, "c": 6.5, "beta": 116.44}, "sites": [["Ag", "2a", 0, 0, 0], ["Ba", "4i", 0.1969, 0, 0.7035], ["B", "4i", 0.4868, 0, 0.2381], ["O", "4i", 0.3487, 0, 0.1605], ["O", "8j", 0.065, 0.2739, 0.2843]]}}, "values": {"formation_energy_eV_per_atom": -2.483, "energy_above_hull_meV_per_atom": 0, "cohesive_energy_eV_per_atom": 5.79, "band_gap_eV": 0.64, "gap_is_direct": false, "least_direct_gap_eV": 0.66, "density_g_per_cm3": 5.28, "volume_Å3_per_atom": 14.31, "magnetic_order": "antiferromagnetic", "kind_of_order_is_decided_in_this_method": true, "net_moment_μB_per_formula_unit": 0.0, "dimensions_of_bonding": 3, "is_polar": false, "nearest_neighbours_Å": {"B–O": 1.35, "Ag–O": 2.15, "Ba–O": 2.66}, "neighbours": {"Ag": "4 O at 2.15 Å [AgO₄ square, angles 82 to 98°]", "Ba": "9 O at 2.66 to 3.10 Å", "B": "3 O (1 at 1.35 and 2 at 1.40 Å)", "O1": "1 B at 1.35 Å and 3 Ba (1 at 2.66 and 2 at 2.82 Å)", "O2": "1 B at 1.40 Å, 1 Ag at 2.15 Å (B–O–Ag 117°) and 3 Ba (1 at 2.80, 1 at 2.81 and 1 at 3.10 Å)"}, "shortest_distances_of_other_pairs_Å": {"Ba–B": 3.27, "Ag–Ba": 3.37, "Ba–Ba": 3.83}, "lowest_mixture_of_other_formulas": [{"formula": "BaB2O4", "space_group": "P2_1/c", "share_of_atoms": 0.398, "formation_energy_eV_per_atom": -2.903, "structure_is_from": "our own calculations"}, {"formula": "Ba3(BO3)2", "space_group": "C2/c", "share_of_atoms": 0.375, "formation_energy_eV_per_atom": -3.026, "structure_is_from": "our own calculations"}, {"formula": "BaAg2O4", "space_group": "I4_1/a", "share_of_atoms": 0.159, "formation_energy_eV_per_atom": -1.074, "structure_is_by_analogy": true}, {"formula": "Ag2O", "space_group": "Pn-3m", "share_of_atoms": 0.068, "formation_energy_eV_per_atom": -0.148, "structure_is_from": "the Materials Project"}], "energy_above_that_mixture_meV_per_atom": -13}, "notes_on_the_results": {"notes": ["Through its 4 O, Ag shares edges with 4 Ba, and corners with 4 Ba and 4 B. Through its 9 O, Ba shares a face with 1 Ba, edges with 2 Ag, 4 Ba and 3 B, and corners with 2 Ag, 6 Ba and 3 B. Through its 3 O, B shares edges with 3 Ba, and corners with 2 Ag and 3 Ba.", "The formation energy is relative to fcc Ag, bcc Ba, α-rhombohedral B and O₂ molecules.", "The BaB₂O₄ in the mixture lies 8 meV per atom below a measured form, which is in space group R3c (COD 2015570).", "The relaxed crystal is itself among the listed phases, one from OQMD.", "Without a U, the gap in r²SCAN of a compound with moments on an open d shell can be several times too narrow."]}, "run_times": {"relaxation_and_ground_state": ["The learned potential PET-MAD, first guess at the structure, which DFT may not use (11 atoms): 18 s on 4 vCPUs (Intel Xeon).", "r²SCAN single point, 6 runs (11 atoms): from 10 s (120 k-points, light settings) to 18 s (120 k-points, spin-polarised, light settings) on 4 vCPUs (AMD EPYC), summing to 88 s.", "r²SCAN single point, 8 runs (spin-polarised): from 10 s (22 atoms, 64 k-points, light settings) to 27 s (22 atoms, 140 k-points) on 16 vCPUs (AMD EPYC), summing to 2.1 min.", "r²SCAN relaxation, 2 runs (spin-polarised): 19 s (22 atoms, 64 k-points, 4 steps) and 24 s (11 atoms, 245 k-points, 6 steps) on 16 vCPUs (AMD EPYC).", "r²SCAN single point with band energies, 2 runs (22 atoms, 140 k-points, spin-polarised): 37 s (bands at 107 k-points) and 68 s (bands at 227 k-points) on 16 vCPUs (AMD EPYC).", "Together these used 80 vCPU-minutes."]}}